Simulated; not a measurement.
{"formula": "Mg4IrPd2", "space_group": "R-3m", "property": "relaxed structure and formation energy", "method": {"name": "r²SCAN", "program": "our DFT code", "known_error": "On alloys and other crystals with few anions or none in our tests, it missed measured formation enthalpies by 0.05 eV per atom and volumes by 1.5% on average. Its competing phases and elements may have used any of our builds. Put on one zero, their energies agreed within 0.13 meV per atom in nine of ten, but about one magnetic run in fifty ended in another state."}, "notes": ["A learned potential took the relaxation's first steps, and DFT finished it. No distortion of lower symmetry was looked for, except any that an order of spins or orbitals brings, so the crystal may be unstable against one.", "The values with spin–orbit coupling rest on a further run, with no atom moved. All the others leave it out. In our tests on six compounds, our DFT code and VASP differed by 0.01 eV per atom on average in the coupling's effect on the formation energy.", "The hull is built from a list of measured and predicted phases of these elements, in the same method. Most of those were relaxed by a learned potential and then loosely by DFT, which in a few left the potential's cell as it was.", "In our tests the cohesive energies of 22 transition metals missed by 0.4 eV per atom on average, and a compound carries its elements' errors in proportion.", "The states at the Fermi level are averaged over about 0.1 eV.", "A label such as Mg1 counts that element's sites, in the structure's order.", "The formation energy is relative to hcp Mg, fcc Ir and fcc Pd (ferromagnetic in r²SCAN, unlike the real metal; the moments lower that metal by about 10 meV per Pd atom).", "Our list of phases has no other structure of this formula, so none was compared."], "structure": {"cell": {"a": 4.462, "c": 21.124}, "sites": [["Mg", "6c", 0, 0, 0.1262], ["Mg", "6c", 0, 0, 0.3783], ["Ir", "3a", 0, 0, 0], ["Pd", "6c", 0, 0, 0.2533]], "relaxed_in": "r²SCAN", "before_relaxation": {"source": "a calculated one from the Alexandria database", "space_group": "R-3m", "cell": {"a": 4.496, "c": 21.33}, "sites": [["Mg", "6c", 0, 0, 0.1263], ["Mg", "6c", 0, 0, 0.3786], ["Ir", "3a", 0, 0, 0], ["Pd", "6c", 0, 0, 0.2532]]}}, "values": {"formation_energy_eV_per_atom": -0.476, "energy_above_hull_meV_per_atom": 96, "cohesive_energy_eV_per_atom": 3.64, "band_gap_eV": 0.0, "states_at_fermi_level_per_eV_per_atom": 0.32, "unenhanced_sommerfeld_coefficient_mJ_per_K2_per_mol_of_atoms": 0.75, "density_g_per_cm3": 6.87, "volume_Å3_per_atom": 17.35, "magnetic_order": "none", "formation_energy_with_spin_orbit_eV_per_atom": -0.465, "band_gap_with_spin_orbit_eV": 0.0, "states_at_fermi_level_with_spin_orbit_per_eV_per_atom": 0.31, "dimensions_of_bonding": 3, "is_polar": false, "nearest_neighbours_Å": {"Mg–Pd": 2.64, "Mg–Ir": 2.67}, "neighbours": {"Mg1": "1 Ir at 2.67 Å, 4 Pd (1 at 2.68 and 3 at 2.75 Å) and 6 Mg (3 at 3.09 and 3 at 3.10 Å)", "Mg2": "4 Pd (1 at 2.64 and 3 at 2.68 Å), 3 Ir at 2.75 Å and 3 Mg at 3.10 Å", "Ir": "8 Mg (2 at 2.67 and 6 at 2.75 Å) and 6 Pd at 3.08 Å", "Pd": "8 Mg (1 at 2.64, 4 at 2.68 and 3 at 2.75 Å) and 3 Ir at 3.08 Å"}, "lowest_mixture_of_other_formulas": [{"formula": "Mg6IrPd5", "space_group": "Cmmm", "share_of_atoms": 0.429, "formation_energy_eV_per_atom": -0.671, "structure_is_from": "Alexandria"}, {"formula": "Mg3Ir", "space_group": "P6_3cm", "share_of_atoms": 0.286, "formation_energy_eV_per_atom": -0.35, "structure_is_from": "the Materials Project"}, {"formula": "Mg4IrPd3", "space_group": "P4/mmm", "share_of_atoms": 0.286, "formation_energy_eV_per_atom": -0.645, "structure_is_by_analogy": true}], "energy_above_that_mixture_meV_per_atom": 96}, "notes_on_the_results": {"notes": ["No lower state came from starting with parallel or opposed spins."]}, "run_times": {"relaxation_and_ground_state": ["The learned potential PET-MAD, first guess at the structure, which DFT may not use (7 atoms): 14 s on 4 vCPUs (AMD EPYC).", "Our DFT code, r²SCAN single point, 7 runs: from 8 s (7 atoms, 256 k-points, light settings) to 20 s (14 atoms, 128 k-points, spin-polarised, light settings) on 4 vCPUs, summing to 94 s.", "Our DFT code, r²SCAN single point, 2 runs (14 atoms, 128 k-points, spin-polarised, light settings): 10 to 12 s each on 16 vCPUs (AMD EPYC).", "Our DFT code, r²SCAN relaxation (7 atoms, 338 k-points, 6 steps): 19 s on 4 vCPUs (AMD EPYC).", "Our DFT code, r²SCAN single point with band energies (7 atoms, 392 k-points, bands at 213 k-points): 24 s on 4 vCPUs (Intel Xeon).", "Our DFT code, r²SCAN single point with density of states (7 atoms, 196 k-points, 1,568-point k-mesh for the density of states): 12 s on 4 vCPUs (Intel Xeon).", "Our DFT code, r²SCAN+SOC single point with density of states (7 atoms, 196 k-points, 1,568-point k-mesh for the density of states): 13 s on 16 vCPUs (AMD EPYC).", "Together these used 20 vCPU-minutes."]}}